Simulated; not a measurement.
{"subject": "A step of wet etching: the Si–N bond of Si(NH₂)₃–NHCH₃, attacked in water by water, helped by H₃PO₄, with 3 further water molecules", "context": "The cluster is a free molecule that stands for one site of SiCN, with no lattice to hold it. The etchant is met in hot phosphoric acid. Clusters and etchants are crossed systematically, so this needn't be a workable etch, and one step's rate isn't a film's etch rate.", "cluster_smiles": "C[NH:2][Si:1](N)(N)N", "etchant_smiles": "[OH2:3].OP(O)(O)=O", "numbered_atoms": "1 is the centre, 2 leaves it, and 3 or an atom like it attacks. Protons on N, O, S and halogens are free to move, so the names are of the starting forms.", "total_charge": 0, "method": {"search": "A learned potential (OrbMol-v2), with a correction for the solvent that we fitted to DFT, searched at random for the complexes, intermediates and saddles, with protons passing directly or by way of the other molecules. It kept only paths on which the named etchant breaks the named bond, though a water may bind the centre too, and which leave the cluster's other bonds whole. So an attack by another of the molecules, on another bond or on a capping group may be faster. Most of that search ran on a quicker network that we taught to copy the potential, which then refined the lowest. All structures are closed shells, so no path by way of radicals, or of the solid's own electrons and holes, was searched.", "structures_and_vibrations": "B3LYP-D4 in PySCF, in a C-PCM continuum of water with SMD's radii (but at least 2 Å for metals), then converged the lowest candidates, followed each saddle downhill to both its ends by relaxations in short steps, and gave the vibrations, by differences of its forces. Its basis is def2-SVP on H to F, and def2-TZVP on heavier atoms without the main groups' f functions, with diffuse functions on N, chalcogens and halogens. Every structure, vibration and energy here is from DFT or beyond. ", "energies": "Final energies are single points by PySCF, in the def2-TZVPD basis with density fitting, in SMD's continuum of water at 25 °C, with SMD18's radii for Br and I and at least 2 Å for each metal. Elements past Kr have def2's scalar-relativistic core potentials, and there is no other relativity, no spin–orbit coupling and no counterpoise correction. The second continuum is C-PCM, with 1.2 times the van der Waals radii (1.32 Å for H, and at least 2.4 Å for metals) and no surface tensions. The values in a vacuum are on the same structures. There most ions with two or more negative charges don't bind their last electrons, which only the basis holds in. CCSD(T) is a composite estimate of its basis limit in a vacuum, with ωB97M-V's solvation energy added: Hartree–Fock in quadruple zeta, MP2's correlation extrapolated from triple and quadruple zeta (both by PySCF), and Psi4's DLPNO-CCSD(T) less its local MP2 in triple zeta, with its normal cut-offs, but for a tight one on pairs and looser ones on triples. The bases are jun-cc-pV(n+d)Z for H, B to F and Al to Cl, cc-pwCVnZ for the d block, and aug-cc-pwCVnZ less its highest diffuse shell for the heavier p block, with core potentials from Cu on. The d block's outer cores and the heavier p block's d shells are correlated, and other cores are frozen. On 14 small reactions of ours, the local approximation was 0.014 eV (0.6% of their mean size) from canonical CCSD(T) on average, and at most 0.04 eV (3%), and bound every complex a little too weakly.", "charges_and_bond_orders": "Charges, Wiberg's bond orders (both in intrinsic atomic orbitals) and frontier levels are ωB97M-V's in SMD. Atoms are numbered by their lines in that point's own structure, and angles are in degrees.", "free_energies": "A free energy adds to each method's energy the zero-point and thermal terms of a rigid rotor and harmonic oscillator, with Grimme's free-rotor entropy for soft modes, at 1 mol/L. Each state is the lowest arrangement that was found for it, with no symmetry number or entropy of conformers, so values are for one bond. Changes of conformer and of hydrogen bonds, the moves of protons away from an intermediate's centre or within the reactants' and products' complexes, and a metal's uptake of water are all taken to be fast.", "barriers_and_rates": "The barrier is the largest rise in free energy along the path, from the separate reactants, their complex, or any intermediate that is reached before that rise's top. B3LYP-D4, with estimated thermal terms, judges which minima off the path are so reached. But where such a minimum seemed deep enough to raise the barrier, and its way in lay within about 30 kJ/mol of that top, ωB97M-V at 25 °C settles it for all methods. Every method's barrier is along the path that is lowest by ωB97M-V, which needn't be its own lowest. Rates are Eyring's, with no tunnelling or recrossing. The continuum is that of pure water at 25 °C at every temperature, which is a rough stand-in for a hot or concentrated bath, and its own entropy is counted in the energy. Bringing molecules together costs a gas's entropy here, so a barrier from the separate reactants probably grows too fast with temperature, by roughly 15 kJ/mol in 100 K, and these rates give no reliable activation energy. One sort of minimum off the path doesn't count towards the barrier: one with another of the molecules on its centre, if breaking the named bond from there was found to be clearly easier than returning to the path."}, "known_errors": "These calculations missed their check against measurements, in every method. On 31 measured rates of molecules in water, ωB97M-V's barriers are 13 kJ/mol (17%) off on average, which is over a hundredfold in rate. It orders 49 of 53 clearly different pairs of molecules' rates rightly, but its differences are about as far off as the measured ones are large. Against 19 etch rates of Si, Ge and their compounds, each taken as one site's barrier, it's 27 kJ/mol (30%) off, and orders only 16 of 21 clear pairs rightly, so it doesn't predict selectivities. Its 22 activation energies are 30 kJ/mol (51%) too low on average. No molecule tested an oxidation, fluoride's attack on Si, or any bond of Si or Ge but Si–O, and nothing tested HfO₂, ZrO₂, a low-k film or any III–V compound but AlN. For Si–N bonds, ωB97M-V's barriers are 38 kJ/mol (40%) too low on average against six etch rates of silicon nitride, and they wrongly make it faster than silica in dilute HF. Water's own path also runs in such a bath, so a barrier above water's doesn't mean that this etchant slows the step. In our own tests, three new searches in place of the one, with an earlier and less thorough way of following them up, moved 102 barriers by 4 kJ/mol (6%) on average, 13 of them by over 10, and by at most 26. Converging and vibrating the structures again in a triple-zeta basis on every atom moved 21 smaller cases' barriers by 1.2 kJ/mol (1.4%) on average, and by at most 4. The forces leave out the grid's response. Adding it, on a finer grid, moved 34 structures' free energies by 0.3 kJ/mol on average (0.4% of a typical barrier), and by at most 3.", "separate_reactants": {"about": "The zero of every level is the cluster alone at 1 mol/L, and the etchant together with its waters at 1 mol/L, each in the continuum.", "cluster": {"centre": "Si3", "centre's_charge": 1.72, "centre's_neighbours": [{"atoms": "Si3–N2", "group": "NH(C), which leaves", "length_ang": 1.722, "bond_order": 0.78, "charge": -0.88, "hydrogen_bonds_accepted": 0}, {"atoms": "Si3–N4", "group": "NH₂", "length_ang": 1.725, "bond_order": 0.8, "charge": -1.06, "hydrogen_bonds_accepted": 0, "angle_from_the_leaving_atom": 103}, {"atoms": "Si3–N5", "group": "NH₂", "length_ang": 1.723, "bond_order": 0.8, "charge": -1.06, "hydrogen_bonds_accepted": 0, "angle_from_the_leaving_atom": 105}, {"atoms": "Si3–N6", "group": "NH₂", "length_ang": 1.726, "bond_order": 0.79, "charge": -1.06, "hydrogen_bonds_accepted": 0, "angle_from_the_leaving_atom": 122}], "highest_filled_eV": -8.701, "lowest_empty_eV": 0.886}, "etchant_with_its_waters": {"molecules": "H₃PO₄ + 4 H₂O", "highest_filled_eV": -11.133}}, "mechanism": "associative: the centre takes a new group, and the bond breaks afterwards", "lowest_path_found": [{"point": "the reactants' complex", "molecules": "SiCH₁₁N₄⁺ + H₂PO₄⁻ + 4 H₂O", "free_energy_at_25_C_kJ_per_mol": {"ωB97M-V": -28.1, "PBE0-D3(BJ)": -37.6, "r²SCAN-D4": -36.0, "LC-ωPBE-D3(BJ)": -35.6, "ωB97M-V in C-PCM": -18.8}, "energy_without_thermal_terms_by_ωB97M-V_kJ_per_mol": -95.4, "centre": "Si3", "centre's_charge": 1.76, "centre's_neighbours": [{"atoms": "Si3–N2", "group": "NH₂(C), which leaves", "length_ang": 1.835, "bond_order": 0.55, "charge": -0.66, "hydrogen_bonds_accepted": 0}, {"atoms": "Si3–N4", "group": "NH₂", "length_ang": 1.733, "bond_order": 0.77, "charge": -1.01, "hydrogen_bonds_accepted": 1, "angle_from_the_leaving_atom": 101}, {"atoms": "Si3–N5", "group": "NH₂", "length_ang": 1.694, "bond_order": 0.88, "charge": -1.04, "hydrogen_bonds_accepted": 0, "angle_from_the_leaving_atom": 103}, {"atoms": "Si3–N6", "group": "NH₂", "length_ang": 1.684, "bond_order": 0.9, "charge": -1.04, "hydrogen_bonds_accepted": 0, "angle_from_the_leaving_atom": 112}]}, {"point": "saddle 1", "what": "Between the two ends of its descents, Si3–O7 forms.", "unstable_mode_per_cm": "126i", "that_mode_mostly_changes": ["Si3–O7"], "free_energy_at_25_C_kJ_per_mol": {"ωB97M-V": -3.5, "PBE0-D3(BJ)": -7.0, "r²SCAN-D4": -9.5, "LC-ωPBE-D3(BJ)": -7.8, "ωB97M-V in C-PCM": 14.1}, "energy_without_thermal_terms_by_ωB97M-V_kJ_per_mol": -82.4, "centre": "Si3", "centre's_charge": 1.74, "centre's_neighbours": [{"atoms": "Si3–N2", "group": "NH₂(C), which leaves", "length_ang": 1.897, "bond_order": 0.51, "charge": -0.63, "hydrogen_bonds_accepted": 0}, {"atoms": "Si3–N4", "group": "NH₂", "length_ang": 1.699, "bond_order": 0.85, "charge": -1.05, "hydrogen_bonds_accepted": 0, "angle_from_the_leaving_atom": 103}, {"atoms": "Si3–N5", "group": "NH₂", "length_ang": 1.73, "bond_order": 0.81, "charge": -0.99, "hydrogen_bonds_accepted": 1, "angle_from_the_leaving_atom": 95}, {"atoms": "Si3–N6", "group": "NH₂", "length_ang": 1.733, "bond_order": 0.79, "charge": -0.98, "hydrogen_bonds_accepted": 1, "angle_from_the_leaving_atom": 95}, {"atoms": "Si3–O7", "group": "OH₂", "length_ang": 2.409, "bond_order": 0.17, "charge": -0.78, "hydrogen_bonds_accepted": 0, "angle_from_the_leaving_atom": 167}]}, {"point": "intermediate 1", "what": "an adduct", "molecules": "SiCH₁₃N₄O⁺ + H₂PO₄⁻ + 3 H₂O", "free_energy_at_25_C_kJ_per_mol": {"ωB97M-V": -29.1, "PBE0-D3(BJ)": -38.0, "r²SCAN-D4": -43.2, "LC-ωPBE-D3(BJ)": -39.4, "ωB97M-V in C-PCM": -12.9}, "energy_without_thermal_terms_by_ωB97M-V_kJ_per_mol": -113.1, "centre": "Si3", "centre's_charge": 1.71, "centre's_neighbours": [{"atoms": "Si3–N2", "group": "NH₂(C), which leaves", "length_ang": 1.985, "bond_order": 0.44, "charge": -0.62, "hydrogen_bonds_accepted": 0}, {"atoms": "Si3–N4", "group": "NH₂", "length_ang": 1.762, "bond_order": 0.73, "charge": -0.99, "hydrogen_bonds_accepted": 1, "angle_from_the_leaving_atom": 91}, {"atoms": "Si3–N5", "group": "NH₂", "length_ang": 1.71, "bond_order": 0.85, "charge": -1.04, "hydrogen_bonds_accepted": 0, "angle_from_the_leaving_atom": 91}, {"atoms": "Si3–N6", "group": "NH₂", "length_ang": 1.764, "bond_order": 0.72, "charge": -0.98, "hydrogen_bonds_accepted": 1, "angle_from_the_leaving_atom": 91}, {"atoms": "Si3–O13", "group": "OH₂", "length_ang": 1.882, "bond_order": 0.42, "charge": -0.72, "hydrogen_bonds_accepted": 0, "angle_from_the_leaving_atom": 178}]}, {"point": "saddle 2", "what": "Between the two ends of its descents, H28 moves from O8 to N4 and H31 moves from O13 to O12.", "unstable_mode_per_cm": "879i", "that_mode_mostly_changes": ["N4–H28", "O8–H28"], "free_energy_at_25_C_kJ_per_mol": {"ωB97M-V": -23.8, "PBE0-D3(BJ)": -37.3, "r²SCAN-D4": -43.2, "LC-ωPBE-D3(BJ)": -38.8, "ωB97M-V in C-PCM": -2.9}, "energy_without_thermal_terms_by_ωB97M-V_kJ_per_mol": -93.4, "centre": "Si3", "centre's_charge": 1.72, "centre's_neighbours": [{"atoms": "Si3–N2", "group": "NH₂(C), which leaves", "length_ang": 1.983, "bond_order": 0.44, "charge": -0.62, "hydrogen_bonds_accepted": 0}, {"atoms": "Si3–N4", "group": "NH₂", "length_ang": 1.8, "bond_order": 0.64, "charge": -0.91, "hydrogen_bonds_accepted": 1, "angle_from_the_leaving_atom": 90}, {"atoms": "Si3–N5", "group": "NH₂", "length_ang": 1.704, "bond_order": 0.86, "charge": -1.03, "hydrogen_bonds_accepted": 0, "angle_from_the_leaving_atom": 91}, {"atoms": "Si3–N6", "group": "NH₂", "length_ang": 1.75, "bond_order": 0.76, "charge": -0.99, "hydrogen_bonds_accepted": 1, "angle_from_the_leaving_atom": 91}, {"atoms": "Si3–O13", "group": "OH₂", "length_ang": 1.864, "bond_order": 0.44, "charge": -0.73, "hydrogen_bonds_accepted": 0, "angle_from_the_leaving_atom": 177}], "other_changing_bonds": [{"atoms": "N4–H28", "length_ang": 1.328, "bond_order": 0.39}, {"atoms": "O8–H28", "length_ang": 1.183, "bond_order": 0.45}, {"atoms": "O12–H31", "length_ang": 1.517, "bond_order": 0.19}, {"atoms": "O13–H31", "length_ang": 1.034, "bond_order": 0.64}]}, {"point": "intermediate 2", "what": "an adduct", "molecules": "SiCH₁₃N₄O⁺ + H₂PO₄⁻ + 3 H₂O", "free_energy_at_25_C_kJ_per_mol": {"ωB97M-V": -85.5, "PBE0-D3(BJ)": -90.4, "r²SCAN-D4": -96.0, "LC-ωPBE-D3(BJ)": -93.3, "ωB97M-V in C-PCM": -71.8}, "energy_without_thermal_terms_by_ωB97M-V_kJ_per_mol": -170.0, "centre": "Si3", "centre's_charge": 1.74, "centre's_neighbours": [{"atoms": "Si3–N2", "group": "NH₂(C), which leaves", "length_ang": 1.99, "bond_order": 0.43, "charge": -0.61, "hydrogen_bonds_accepted": 0}, {"atoms": "Si3–N4", "group": "NH₃", "length_ang": 1.988, "bond_order": 0.42, "charge": -0.76, "hydrogen_bonds_accepted": 0, "angle_from_the_leaving_atom": 178}, {"atoms": "Si3–N5", "group": "NH₂", "length_ang": 1.764, "bond_order": 0.72, "charge": -0.99, "hydrogen_bonds_accepted": 1, "angle_from_the_leaving_atom": 89}, {"atoms": "Si3–N6", "group": "NH₂", "length_ang": 1.709, "bond_order": 0.85, "charge": -1.03, "hydrogen_bonds_accepted": 0, "angle_from_the_leaving_atom": 90}, {"atoms": "Si3–O14", "group": "OH", "length_ang": 1.656, "bond_order": 0.72, "charge": -0.95, "hydrogen_bonds_accepted": 0, "angle_from_the_leaving_atom": 93}]}, {"point": "saddle 3", "what": "Between the two ends of its descents, Si3–N2 breaks.", "unstable_mode_per_cm": "69i", "that_mode_mostly_changes": ["N2–Si3"], "free_energy_at_25_C_kJ_per_mol": {"ωB97M-V": -41.6, "PBE0-D3(BJ)": -47.5, "r²SCAN-D4": -51.4, "LC-ωPBE-D3(BJ)": -45.4, "ωB97M-V in C-PCM": -33.8}, "energy_without_thermal_terms_by_ωB97M-V_kJ_per_mol": -114.0, "centre": "Si3", "centre's_charge": 1.81, "centre's_neighbours": [{"atoms": "Si3–N2", "group": "NH₂(C), which leaves", "length_ang": 2.885, "bond_order": 0.09, "charge": -0.7, "hydrogen_bonds_accepted": 0}, {"atoms": "Si3–N4", "group": "NH₂", "length_ang": 1.682, "bond_order": 0.89, "charge": -1.04, "hydrogen_bonds_accepted": 0, "angle_from_the_leaving_atom": 76}, {"atoms": "Si3–N5", "group": "NH₃", "length_ang": 1.835, "bond_order": 0.55, "charge": -0.8, "hydrogen_bonds_accepted": 0, "angle_from_the_leaving_atom": 75}, {"atoms": "Si3–N6", "group": "NH₂", "length_ang": 1.728, "bond_order": 0.77, "charge": -1.0, "hydrogen_bonds_accepted": 1, "angle_from_the_leaving_atom": 77}, {"atoms": "Si3–O7", "group": "OH", "length_ang": 1.642, "bond_order": 0.77, "charge": -0.93, "hydrogen_bonds_accepted": 0, "angle_from_the_leaving_atom": 176}]}, {"point": "the products' complex", "molecules": "SiH₁₀N₃O₂⁺ + HPO₄²⁻ + CH₆N⁺ + 2 H₂O", "free_energy_at_25_C_kJ_per_mol": {"ωB97M-V": -138.9, "PBE0-D3(BJ)": -146.3, "r²SCAN-D4": -155.0, "LC-ωPBE-D3(BJ)": -149.4, "ωB97M-V in C-PCM": -115.8}, "energy_without_thermal_terms_by_ωB97M-V_kJ_per_mol": -235.9, "centre": "Si3", "centre's_charge": 1.79, "centre's_neighbours": [{"atoms": "Si3–N2", "group": "NH₃(C), which leaves", "length_ang": 3.771, "bond_order": 0, "charge": -0.47, "hydrogen_bonds_accepted": 0}, {"atoms": "Si3–N4", "group": "NH₃", "length_ang": 1.943, "bond_order": 0.48, "charge": -0.78, "hydrogen_bonds_accepted": 0}, {"atoms": "Si3–N5", "group": "NH₂", "length_ang": 1.737, "bond_order": 0.77, "charge": -1.03, "hydrogen_bonds_accepted": 1}, {"atoms": "Si3–N6", "group": "NH₃", "length_ang": 1.966, "bond_order": 0.43, "charge": -0.76, "hydrogen_bonds_accepted": 0}, {"atoms": "Si3–O7", "group": "OH", "length_ang": 1.658, "bond_order": 0.72, "charge": -0.92, "hydrogen_bonds_accepted": 1}, {"atoms": "Si3–O15", "group": "OH", "length_ang": 1.671, "bond_order": 0.71, "charge": -0.92, "hydrogen_bonds_accepted": 0}]}], "another_path": {"mechanism": "associative: the centre takes a new group, and the bond breaks afterwards", "points": ["the reactants' complex", "saddle 1", "intermediate 1", "saddle 2", "intermediate 2", {"point": "saddle 4", "what": "Between the two ends of its descents, H30 moves from O8 to N5.", "unstable_mode_per_cm": "967i", "that_mode_mostly_changes": ["N5–H30", "O8–H30"], "free_energy_at_25_C_kJ_per_mol": {"ωB97M-V": -74.8, "PBE0-D3(BJ)": -86.9, "r²SCAN-D4": -95.7, "LC-ωPBE-D3(BJ)": -87.4, "ωB97M-V in C-PCM": -57.2}, "energy_without_thermal_terms_by_ωB97M-V_kJ_per_mol": -159.8, "centre": "Si3", "centre's_charge": 1.75, "centre's_neighbours": [{"atoms": "Si3–N2", "group": "NH₂(C), which leaves", "length_ang": 1.982, "bond_order": 0.44, "charge": -0.62, "hydrogen_bonds_accepted": 0}, {"atoms": "Si3–N4", "group": "NH₃", "length_ang": 1.979, "bond_order": 0.44, "charge": -0.77, "hydrogen_bonds_accepted": 0, "angle_from_the_leaving_atom": 177}, {"atoms": "Si3–N5", "group": "NH₂", "length_ang": 1.806, "bond_order": 0.63, "charge": -0.91, "hydrogen_bonds_accepted": 1, "angle_from_the_leaving_atom": 88}, {"atoms": "Si3–N6", "group": "NH₂", "length_ang": 1.702, "bond_order": 0.88, "charge": -1.03, "hydrogen_bonds_accepted": 0, "angle_from_the_leaving_atom": 90}, {"atoms": "Si3–O14", "group": "OH", "length_ang": 1.645, "bond_order": 0.75, "charge": -0.95, "hydrogen_bonds_accepted": 0, "angle_from_the_leaving_atom": 94}], "other_changing_bonds": [{"atoms": "N5–H30", "length_ang": 1.303, "bond_order": 0.42}, {"atoms": "O8–H30", "length_ang": 1.21, "bond_order": 0.43}]}, {"point": "intermediate 3", "what": "an adduct", "molecules": "SiCH₁₄N₄O²⁺ + HPO₄²⁻ + 3 H₂O", "free_energy_at_25_C_kJ_per_mol": {"ωB97M-V": -77.1, "PBE0-D3(BJ)": -85.7, "r²SCAN-D4": -90.0, "LC-ωPBE-D3(BJ)": -89.1, "ωB97M-V in C-PCM": -58.5}, "energy_without_thermal_terms_by_ωB97M-V_kJ_per_mol": -168.7, "centre": "Si3", "centre's_charge": 1.75, "centre's_neighbours": [{"atoms": "Si3–N2", "group": "NH₂(C), which leaves", "length_ang": 1.86, "bond_order": 0.53, "charge": -0.66, "hydrogen_bonds_accepted": 0}, {"atoms": "Si3–N4", "group": "NH₂", "length_ang": 1.696, "bond_order": 0.9, "charge": -1.02, "hydrogen_bonds_accepted": 0, "angle_from_the_leaving_atom": 121}, {"atoms": "Si3–N5", "group": "NH₃", "length_ang": 1.959, "bond_order": 0.46, "charge": -0.76, "hydrogen_bonds_accepted": 0, "angle_from_the_leaving_atom": 89}, {"atoms": "Si3–N6", "group": "NH₃", "length_ang": 1.955, "bond_order": 0.47, "charge": -0.77, "hydrogen_bonds_accepted": 0, "angle_from_the_leaving_atom": 88}, {"atoms": "Si3–O7", "group": "OH", "length_ang": 1.639, "bond_order": 0.77, "charge": -0.92, "hydrogen_bonds_accepted": 1, "angle_from_the_leaving_atom": 109}]}, {"point": "saddle 5", "what": "Between the two ends of its descents, Si3–N2 breaks.", "unstable_mode_per_cm": "121i", "that_mode_mostly_changes": ["N2–Si3"], "free_energy_at_25_C_kJ_per_mol": {"ωB97M-V": -30.6, "PBE0-D3(BJ)": -42.0, "r²SCAN-D4": -47.3, "LC-ωPBE-D3(BJ)": -38.7, "ωB97M-V in C-PCM": -18.6}, "energy_without_thermal_terms_by_ωB97M-V_kJ_per_mol": -103.6, "centre": "Si3", "centre's_charge": 1.84, "centre's_neighbours": [{"atoms": "Si3–N2", "group": "NH₂(C), which leaves", "length_ang": 3.039, "bond_order": 0.06, "charge": -0.7, "hydrogen_bonds_accepted": 1}, {"atoms": "Si3–N4", "group": "NH₂", "length_ang": 1.67, "bond_order": 0.93, "charge": -1.04, "hydrogen_bonds_accepted": 0, "angle_from_the_leaving_atom": 80}, {"atoms": "Si3–N5", "group": "NH₃", "length_ang": 1.814, "bond_order": 0.6, "charge": -0.81, "hydrogen_bonds_accepted": 0, "angle_from_the_leaving_atom": 169}, {"atoms": "Si3–N6", "group": "NH₃", "length_ang": 1.81, "bond_order": 0.58, "charge": -0.81, "hydrogen_bonds_accepted": 0, "angle_from_the_leaving_atom": 70}, {"atoms": "Si3–O14", "group": "OH", "length_ang": 1.598, "bond_order": 0.87, "charge": -0.92, "hydrogen_bonds_accepted": 0, "angle_from_the_leaving_atom": 77}], "other_imaginary_modes_counted_as_real_per_cm": ["36i"]}, "the products' complex"]}, "a_third_path": {"mechanism": "associative: the centre takes a new group, and the bond breaks afterwards", "points": ["the reactants' complex", {"point": "saddle 6", "what": "Between the two ends of its descents, Si3–O13 forms.", "unstable_mode_per_cm": "82i", "that_mode_mostly_changes": ["Si3–O13"], "free_energy_at_25_C_kJ_per_mol": {"ωB97M-V": 6.3, "PBE0-D3(BJ)": 2.7, "r²SCAN-D4": -0.8, "LC-ωPBE-D3(BJ)": -1.4, "ωB97M-V in C-PCM": 28.1}, "energy_without_thermal_terms_by_ωB97M-V_kJ_per_mol": -63.9, "centre": "Si3", "centre's_charge": 1.76, "centre's_neighbours": [{"atoms": "Si3–N2", "group": "NH₂(C), which leaves", "length_ang": 1.841, "bond_order": 0.55, "charge": -0.66, "hydrogen_bonds_accepted": 0}, {"atoms": "Si3–N4", "group": "NH₂", "length_ang": 1.683, "bond_order": 0.89, "charge": -1.04, "hydrogen_bonds_accepted": 0, "angle_from_the_leaving_atom": 111}, {"atoms": "Si3–N5", "group": "NH₂", "length_ang": 1.672, "bond_order": 0.92, "charge": -1.03, "hydrogen_bonds_accepted": 0, "angle_from_the_leaving_atom": 114}, {"atoms": "Si3–N6", "group": "NH₃", "length_ang": 1.813, "bond_order": 0.62, "charge": -0.81, "hydrogen_bonds_accepted": 0, "angle_from_the_leaving_atom": 98}, {"atoms": "Si3–O13", "group": "OH₂", "length_ang": 2.693, "bond_order": 0.1, "charge": -0.79, "hydrogen_bonds_accepted": 0, "angle_from_the_leaving_atom": 76}]}, {"point": "intermediate 4", "what": "an adduct", "molecules": "SiCH₁₄N₄O²⁺ + HPO₄²⁻ + 3 H₂O", "free_energy_at_25_C_kJ_per_mol": {"ωB97M-V": -27.8, "PBE0-D3(BJ)": -38.5, "r²SCAN-D4": -44.1, "LC-ωPBE-D3(BJ)": -41.4, "ωB97M-V in C-PCM": -1.7}, "energy_without_thermal_terms_by_ωB97M-V_kJ_per_mol": -114.1, "centre": "Si3", "centre's_charge": 1.72, "centre's_neighbours": [{"atoms": "Si3–N2", "group": "NH₂(C), which leaves", "length_ang": 1.962, "bond_order": 0.47, "charge": -0.62, "hydrogen_bonds_accepted": 0}, {"atoms": "Si3–N4", "group": "NH₃", "length_ang": 1.868, "bond_order": 0.54, "charge": -0.8, "hydrogen_bonds_accepted": 0, "angle_from_the_leaving_atom": 87}, {"atoms": "Si3–N5", "group": "NH₂", "length_ang": 1.695, "bond_order": 0.88, "charge": -1.03, "hydrogen_bonds_accepted": 0, "angle_from_the_leaving_atom": 94}, {"atoms": "Si3–N6", "group": "NH₂", "length_ang": 1.735, "bond_order": 0.79, "charge": -1.0, "hydrogen_bonds_accepted": 1, "angle_from_the_leaving_atom": 91}, {"atoms": "Si3–O13", "group": "OH₂", "length_ang": 1.838, "bond_order": 0.47, "charge": -0.74, "hydrogen_bonds_accepted": 0, "angle_from_the_leaving_atom": 171}]}, {"point": "saddle 7", "what": "Between the two ends of its descents, H28 moves from N4 to O8.", "unstable_mode_per_cm": "819i", "that_mode_mostly_changes": ["N4–H28", "O8–H28"], "free_energy_at_25_C_kJ_per_mol": {"ωB97M-V": -25.1, "PBE0-D3(BJ)": -38.0, "r²SCAN-D4": -44.5, "LC-ωPBE-D3(BJ)": -38.4, "ωB97M-V in C-PCM": -4.6}, "energy_without_thermal_terms_by_ωB97M-V_kJ_per_mol": -101.6, "centre": "Si3", "centre's_charge": 1.72, "centre's_neighbours": [{"atoms": "Si3–N2", "group": "NH₂(C), which leaves", "length_ang": 1.966, "bond_order": 0.46, "charge": -0.62, "hydrogen_bonds_accepted": 0}, {"atoms": "Si3–N4", "group": "NH₂", "length_ang": 1.801, "bond_order": 0.65, "charge": -0.91, "hydrogen_bonds_accepted": 1, "angle_from_the_leaving_atom": 89}, {"atoms": "Si3–N5", "group": "NH₂", "length_ang": 1.702, "bond_order": 0.87, "charge": -1.03, "hydrogen_bonds_accepted": 0, "angle_from_the_leaving_atom": 94}, {"atoms": "Si3–N6", "group": "NH₂", "length_ang": 1.752, "bond_order": 0.75, "charge": -0.99, "hydrogen_bonds_accepted": 1, "angle_from_the_leaving_atom": 91}, {"atoms": "Si3–O13", "group": "OH₂", "length_ang": 1.88, "bond_order": 0.43, "charge": -0.72, "hydrogen_bonds_accepted": 0, "angle_from_the_leaving_atom": 174}], "other_changing_bonds": [{"atoms": "N4–H28", "length_ang": 1.34, "bond_order": 0.38}, {"atoms": "O8–H28", "length_ang": 1.172, "bond_order": 0.47}]}, "intermediate 1", "saddle 2", "intermediate 2", "saddle 4", "intermediate 3", "saddle 5", "the products' complex"]}, "other_minima": [{"point": "intermediate 5", "what": "an adduct", "molecules": "SiCH₁₅PN₄O₅ + 3 H₂O", "free_energy_at_25_C_kJ_per_mol": {"ωB97M-V": -121.2, "PBE0-D3(BJ)": -126.9, "r²SCAN-D4": -133.3, "LC-ωPBE-D3(BJ)": -139.1, "ωB97M-V in C-PCM": -86.4}, "energy_without_thermal_terms_by_ωB97M-V_kJ_per_mol": -228.3, "centre": "Si3", "centre's_charge": 1.73, "centre's_neighbours": [{"atoms": "Si3–N2", "group": "NH₂(C), which leaves", "length_ang": 1.96, "bond_order": 0.47, "charge": -0.61, "hydrogen_bonds_accepted": 0}, {"atoms": "Si3–N4", "group": "NH₃", "length_ang": 1.97, "bond_order": 0.46, "charge": -0.75, "hydrogen_bonds_accepted": 0, "angle_from_the_leaving_atom": 91}, {"atoms": "Si3–N5", "group": "NH₃", "length_ang": 1.936, "bond_order": 0.49, "charge": -0.77, "hydrogen_bonds_accepted": 0, "angle_from_the_leaving_atom": 176}, {"atoms": "Si3–N6", "group": "NH₃", "length_ang": 1.943, "bond_order": 0.49, "charge": -0.77, "hydrogen_bonds_accepted": 0, "angle_from_the_leaving_atom": 88}, {"atoms": "Si3–O7", "group": "OH", "length_ang": 1.713, "bond_order": 0.63, "charge": -0.95, "hydrogen_bonds_accepted": 0, "angle_from_the_leaving_atom": 92}, {"atoms": "Si3–O11", "group": "O(P)", "length_ang": 1.705, "bond_order": 0.61, "charge": -1.01, "hydrogen_bonds_accepted": 0, "angle_from_the_leaving_atom": 88}]}], "ways_into_side_wells": [{"from": "intermediate 3", "to": "an adduct", "point": "saddle 8", "what": "Between the two ends of its descents, Si3–O11 forms.", "unstable_mode_per_cm": "71i", "that_mode_mostly_changes": ["Si3–O11"], "free_energy_at_25_C_kJ_per_mol": {"ωB97M-V": -34.0, "PBE0-D3(BJ)": -37.1, "r²SCAN-D4": -42.3, "LC-ωPBE-D3(BJ)": -43.8, "ωB97M-V in C-PCM": -13.1}, "energy_without_thermal_terms_by_ωB97M-V_kJ_per_mol": -122.6, "centre": "Si3", "centre's_charge": 1.75, "centre's_neighbours": [{"atoms": "Si3–N2", "group": "NH₂(C), which leaves", "length_ang": 1.945, "bond_order": 0.49, "charge": -0.63, "hydrogen_bonds_accepted": 0}, {"atoms": "Si3–N4", "group": "NH₂", "length_ang": 1.7, "bond_order": 0.85, "charge": -1.04, "hydrogen_bonds_accepted": 0, "angle_from_the_leaving_atom": 95}, {"atoms": "Si3–N5", "group": "NH₃", "length_ang": 1.906, "bond_order": 0.5, "charge": -0.78, "hydrogen_bonds_accepted": 0, "angle_from_the_leaving_atom": 84}, {"atoms": "Si3–N6", "group": "NH₃", "length_ang": 1.925, "bond_order": 0.5, "charge": -0.76, "hydrogen_bonds_accepted": 0, "angle_from_the_leaving_atom": 86}, {"atoms": "Si3–O7", "group": "OH", "length_ang": 1.683, "bond_order": 0.7, "charge": -0.94, "hydrogen_bonds_accepted": 0, "angle_from_the_leaving_atom": 166}, {"atoms": "Si3–O11", "group": "O(P)", "length_ang": 2.792, "bond_order": 0.08, "charge": -1.07, "hydrogen_bonds_accepted": 1, "angle_from_the_leaving_atom": 82}]}, {"from": "an adduct", "to": "intermediate 5", "point": "saddle 9", "what": "Between the two ends of its descents, H25 moves from O12 to N6.", "unstable_mode_per_cm": "205i", "that_mode_mostly_changes": ["N6–H25"], "free_energy_at_25_C_kJ_per_mol": {"ωB97M-V": -79.7, "PBE0-D3(BJ)": -73.7, "r²SCAN-D4": -81.8, "LC-ωPBE-D3(BJ)": -86.5, "ωB97M-V in C-PCM": -58.2}, "energy_without_thermal_terms_by_ωB97M-V_kJ_per_mol": -169.8, "centre": "Si3", "centre's_charge": 1.72, "centre's_neighbours": [{"atoms": "Si3–N2", "group": "NH₂(C), which leaves", "length_ang": 1.972, "bond_order": 0.45, "charge": -0.61, "hydrogen_bonds_accepted": 0}, {"atoms": "Si3–N4", "group": "NH₃", "length_ang": 2.018, "bond_order": 0.41, "charge": -0.75, "hydrogen_bonds_accepted": 0, "angle_from_the_leaving_atom": 92}, {"atoms": "Si3–N5", "group": "NH₃", "length_ang": 1.961, "bond_order": 0.46, "charge": -0.75, "hydrogen_bonds_accepted": 0, "angle_from_the_leaving_atom": 178}, {"atoms": "Si3–N6", "group": "NH₂", "length_ang": 1.784, "bond_order": 0.71, "charge": -1.05, "hydrogen_bonds_accepted": 0, "angle_from_the_leaving_atom": 92}, {"atoms": "Si3–O7", "group": "OH", "length_ang": 1.741, "bond_order": 0.6, "charge": -0.96, "hydrogen_bonds_accepted": 0, "angle_from_the_leaving_atom": 90}, {"atoms": "Si3–O11", "group": "O(P)", "length_ang": 1.769, "bond_order": 0.53, "charge": -0.99, "hydrogen_bonds_accepted": 0, "angle_from_the_leaving_atom": 86}], "other_changing_bonds": [{"atoms": "N6–H25", "length_ang": 3.73, "bond_order": 0}]}, {"from": "intermediate 3", "to": "an adduct", "point": "saddle 10", "what": "Between the two ends of its descents, Si3–O15 forms.", "unstable_mode_per_cm": "75i", "that_mode_mostly_changes": ["Si3–O15"], "free_energy_at_25_C_kJ_per_mol": {"ωB97M-V": -32.1, "PBE0-D3(BJ)": -33.2, "r²SCAN-D4": -41.5, "LC-ωPBE-D3(BJ)": -38.8, "ωB97M-V in C-PCM": -12.4}, "energy_without_thermal_terms_by_ωB97M-V_kJ_per_mol": -124.7, "centre": "Si3", "centre's_charge": 1.75, "centre's_neighbours": [{"atoms": "Si3–N2", "group": "NH₂(C), which leaves", "length_ang": 1.94, "bond_order": 0.49, "charge": -0.61, "hydrogen_bonds_accepted": 0}, {"atoms": "Si3–N4", "group": "NH₂", "length_ang": 1.698, "bond_order": 0.85, "charge": -1.04, "hydrogen_bonds_accepted": 0, "angle_from_the_leaving_atom": 110}, {"atoms": "Si3–N5", "group": "NH₃", "length_ang": 1.922, "bond_order": 0.51, "charge": -0.78, "hydrogen_bonds_accepted": 0, "angle_from_the_leaving_atom": 85}, {"atoms": "Si3–N6", "group": "NH₃", "length_ang": 1.91, "bond_order": 0.52, "charge": -0.77, "hydrogen_bonds_accepted": 0, "angle_from_the_leaving_atom": 142}, {"atoms": "Si3–O14", "group": "OH", "length_ang": 1.691, "bond_order": 0.68, "charge": -0.93, "hydrogen_bonds_accepted": 0, "angle_from_the_leaving_atom": 90}, {"atoms": "Si3–O15", "group": "OH₂", "length_ang": 2.829, "bond_order": 0.08, "charge": -0.82, "hydrogen_bonds_accepted": 0, "angle_from_the_leaving_atom": 70}]}, {"from": "an adduct", "to": "an adduct", "point": "saddle 11", "what": "Between the two ends of its descents, H34 moves from O15 to O10.", "unstable_mode_per_cm": "560i", "that_mode_mostly_changes": ["O10–H34", "O15–H34"], "free_energy_at_25_C_kJ_per_mol": {"ωB97M-V": -65.0, "PBE0-D3(BJ)": -67.3, "r²SCAN-D4": -77.9, "LC-ωPBE-D3(BJ)": -76.0, "ωB97M-V in C-PCM": -46.2}, "energy_without_thermal_terms_by_ωB97M-V_kJ_per_mol": -156.6, "centre": "Si3", "centre's_charge": 1.71, "centre's_neighbours": [{"atoms": "Si3–N2", "group": "NH₂(C), which leaves", "length_ang": 2.005, "bond_order": 0.43, "charge": -0.61, "hydrogen_bonds_accepted": 0}, {"atoms": "Si3–N4", "group": "NH₂", "length_ang": 1.767, "bond_order": 0.72, "charge": -1.06, "hydrogen_bonds_accepted": 0, "angle_from_the_leaving_atom": 99}, {"atoms": "Si3–N5", "group": "NH₃", "length_ang": 1.971, "bond_order": 0.45, "charge": -0.75, "hydrogen_bonds_accepted": 0, "angle_from_the_leaving_atom": 167}, {"atoms": "Si3–N6", "group": "NH₃", "length_ang": 1.962, "bond_order": 0.47, "charge": -0.76, "hydrogen_bonds_accepted": 0, "angle_from_the_leaving_atom": 87}, {"atoms": "Si3–O14", "group": "OH", "length_ang": 1.721, "bond_order": 0.63, "charge": -0.95, "hydrogen_bonds_accepted": 0, "angle_from_the_leaving_atom": 92}, {"atoms": "Si3–O15", "group": "OH₂", "length_ang": 1.851, "bond_order": 0.48, "charge": -0.78, "hydrogen_bonds_accepted": 0, "angle_from_the_leaving_atom": 84}], "other_changing_bonds": [{"atoms": "O10–H34", "length_ang": 1.234, "bond_order": 0.4}, {"atoms": "O15–H34", "length_ang": 1.177, "bond_order": 0.45}]}], "net_reaction": {"about": "That bond's reaction with the neutral reagent, between separate molecules in the continuum with no explicit water, each at 1 mol/L but for water, which is pure. Against eight measured equilibria, ωB97M-V's net reactions are 28 kJ/mol (109%) too favourable for the four in which HF replaces a borate's OH, and 6 (47%) off on average for the rest.", "smiles": "CN[Si](N)(N)N + O >> CN + N[Si](N)(N)O", "free_energy_at_25_C_kJ_per_mol": {"ωB97M-V": -56.9, "PBE0-D3(BJ)": -54.3, "r²SCAN-D4": -59.4, "LC-ωPBE-D3(BJ)": -53.8, "CCSD(T)": -56.0, "ωB97M-V in C-PCM": -55.1}, "energy_without_thermal_terms_by_ωB97M-V_kJ_per_mol": -47.4}, "other_saddles_or_held_points": {"about": "These are the structures' own B3LYP-D4 energies, with no thermal terms, above the reactants' complex. None is on the paths above.", "list": [{"between": ["an adduct", "an adduct"], "is_a_saddle": true, "energy_kJ_per_mol": -38.2, "changing_bonds_ang": ["N–H 1.39", "O–H 1.15", "O–H 1.05", "O–H 1.49"]}, {"between": ["the products' complex", "an adduct"], "is_a_saddle": true, "energy_kJ_per_mol": -38.0, "changing_bonds_ang": ["N–Si 2.87"]}, {"between": ["an adduct", "an adduct"], "is_a_saddle": true, "energy_kJ_per_mol": -29.7, "changing_bonds_ang": ["Si–O 2.51"]}, {"between": ["an adduct", "an adduct"], "is_a_saddle": true, "energy_kJ_per_mol": -27.1, "changing_bonds_ang": ["O–H 1.17", "O–H 1.10", "O–H 1.37", "O–H 1.26"]}, {"between": ["the reactants' complex", "an adduct"], "is_a_saddle": true, "energy_kJ_per_mol": 42.4, "changing_bonds_ang": ["Si–O 2.41"]}]}, "starts_in_the_search": 8817, "doubts": ["Some of these results are doubtful; see the notes after them."], "series": ["Si(NH₂)₃ bound to N, in which what changes is the group that leaves", "Si(NH₂)₃–NHCH₃ with each etchant"], "structures_ang": {"the separate cluster": ["C -0.129 0.070 -2.218", "N -0.787 -0.070 -0.924", "Si -0.016 -0.029 0.616", "N -1.343 -0.148 1.712", "N 1.010 1.353 0.548", "N 1.052 -1.277 1.146", "H -0.829 0.451 -2.980", "H 0.296 -0.878 -2.601", "H 0.699 0.791 -2.144", "H -1.630 -0.639 -0.977", "H -1.158 -0.276 2.704", "H -2.163 0.440 1.578", "H 1.666 1.537 1.304", "H 0.668 2.224 0.150", "H 0.682 -2.203 1.347", "H 1.982 -1.349 0.738"], "the reactants' complex": ["C -0.249 3.171 -0.851", "N -0.154 1.722 -1.184", "Si -1.652 0.673 -1.035", "N -1.995 0.825 0.656", "N -2.670 1.283 -2.244", "N -1.326 -0.955 -1.316", "O 1.830 -2.687 4.408", "O 0.117 0.157 2.269", "P 1.323 -0.548 1.494", "O 0.699 -1.887 0.878", "O 1.732 0.289 0.304", "O 2.379 -0.854 2.517", "O -0.062 -3.645 2.706", "O 1.000 0.986 -3.696", "O 2.294 -0.824 -2.102", "H 0.731 3.640 -1.004", "H -0.547 3.290 0.198", "H -0.989 3.655 -1.501", "H 0.216 1.612 -2.154", "H -2.205 1.767 0.994", "H -2.735 0.205 0.995", "H -2.751 2.283 -2.420", "H -3.537 0.802 -2.475", "H -1.233 -1.314 -2.263", "H -0.782 -1.497 -0.644", "H 1.502 -2.228 5.195", "H 2.059 -1.966 3.761", "H -0.663 0.402 1.673", "H 0.377 -2.553 1.560", "H 0.582 1.276 -0.583", "H 0.549 -3.363 3.436", "H -0.956 -3.466 3.035", "H 1.526 0.307 -3.199", "H 1.658 1.588 -4.075", "H 2.094 -0.468 -1.197", "H 1.839 -1.679 -2.136"], "saddle 1": ["C -2.080 2.805 -0.731", "N -0.733 2.454 -0.204", "Si -0.547 0.861 0.810", "N -1.760 1.009 1.990", "N 1.067 1.214 1.324", "N -0.845 -0.202 -0.526", "O 0.155 -1.212 1.817", "O 3.093 0.134 -0.200", "P 2.607 -1.178 -0.981", "O 1.422 -0.654 -1.939", "O 1.999 -2.145 0.017", "O 3.734 -1.649 -1.836", "O -0.096 -3.697 -0.736", "O 1.158 2.155 -2.367", "O -1.797 -3.099 1.314", "H -2.793 2.851 0.101", "H -2.408 2.048 -1.453", "H -2.032 3.780 -1.232", "H -0.053 2.422 -0.997", "H -2.658 0.548 1.855", "H -1.497 1.001 2.974", "H 1.329 2.200 1.367", "H 1.355 0.761 2.191", "H -1.147 -1.147 -0.297", "H -1.451 0.155 -1.266", "H 0.862 -1.589 1.234", "H -0.572 -1.878 1.784", "H 2.358 0.554 0.347", "H 0.553 -0.522 -1.427", "H -0.418 3.236 0.382", "H 0.708 -3.165 -0.498", "H 0.217 -4.609 -0.822", "H 1.397 1.206 -2.308", "H 1.984 2.629 -2.188", "H -1.880 -3.841 1.931", "H -1.230 -3.435 0.573"], "intermediate 1": ["C 3.136 1.204 1.298", "N 2.632 -0.122 1.744", "Si 0.784 -0.670 1.272", "N 0.121 0.743 2.089", "N 1.001 -2.173 2.058", "N 1.144 -0.485 -0.445", "O -3.524 1.665 -3.625", "O -0.850 2.712 0.514", "P -1.309 2.043 -0.857", "O 0.040 1.662 -1.618", "O -2.052 3.052 -1.676", "O -2.055 0.752 -0.532", "O -0.988 -1.136 0.839", "O -1.467 -3.044 -0.886", "O -2.275 -1.016 -2.575", "H 2.515 1.999 1.729", "H 4.175 1.341 1.626", "H 3.092 1.269 0.205", "H 2.721 -0.174 2.765", "H 0.720 1.202 2.776", "H -0.766 0.547 2.556", "H 1.845 -2.456 2.545", "H 0.232 -2.816 2.222", "H 0.662 -1.164 -1.035", "H 2.127 -0.502 -0.717", "H -3.279 0.746 -3.423", "H -3.026 2.192 -2.958", "H -0.431 2.014 1.136", "H 0.518 0.870 -1.175", "H 3.272 -0.844 1.395", "H -1.463 -0.380 0.340", "H -1.117 -1.948 0.251", "H -1.761 -2.420 -1.597", "H -0.668 -3.470 -1.234", "H -2.182 -0.348 -1.846", "H -1.524 -0.844 -3.163"], "saddle 2": ["C 2.505 0.995 1.967", "N 1.811 -0.292 2.242", "Si 0.316 -0.869 1.073", "N -0.610 0.613 1.503", "N 0.108 -2.285 1.998", "N 1.343 -0.744 -0.338", "O -2.473 4.359 0.425", "O -0.738 2.357 -0.300", "P -0.715 1.776 -1.760", "O 0.822 1.375 -2.030", "O -1.102 2.806 -2.772", "O -1.532 0.477 -1.772", "O -1.133 -1.319 -0.008", "O -0.967 -1.479 -3.561", "O -0.936 -3.357 -1.612", "H 1.782 1.820 1.989", "H 3.277 1.173 2.728", "H 2.975 0.958 0.978", "H 1.463 -0.271 3.208", "H -0.306 1.096 2.351", "H -1.598 0.387 1.651", "H -0.653 -2.937 1.836", "H 0.697 -2.565 2.775", "H 1.112 -1.400 -1.084", "H 2.352 -0.777 -0.201", "H -1.859 3.646 0.127", "H -2.634 4.888 -0.371", "H -0.654 1.543 0.555", "H 1.106 0.641 -1.401", "H 2.513 -1.041 2.242", "H -1.347 -0.591 -0.710", "H -1.046 -2.177 -0.542", "H -1.692 -1.536 -4.202", "H -1.195 -0.708 -2.976", "H -0.926 -2.776 -2.419", "H -0.066 -3.784 -1.589"], "intermediate 2": ["C -1.453 -1.238 1.256", "N -1.459 -0.700 -0.127", "Si -1.864 1.232 -0.382", "N -2.287 3.149 -0.697", "N -1.217 1.107 -2.018", "N -3.495 0.962 0.051", "O 4.637 -2.275 -0.174", "O 1.483 1.111 -2.050", "P 2.137 0.262 -0.881", "O 1.383 -1.150 -1.058", "O 1.748 0.837 0.469", "O 3.607 0.125 -1.145", "O 2.032 -2.806 0.924", "O -0.758 1.707 0.755", "O 1.954 -0.733 2.652", "H -0.688 -0.716 1.841", "H -1.229 -2.313 1.242", "H -2.433 -1.078 1.723", "H -2.119 -1.249 -0.688", "H -3.022 3.315 -1.393", "H -2.590 3.606 0.169", "H -1.485 1.840 -2.676", "H -0.536 -0.902 -0.540", "H -4.198 1.692 0.102", "H 1.439 -3.539 1.149", "H -1.361 0.216 -2.497", "H 4.335 -1.411 -0.540", "H -3.867 0.065 0.349", "H -1.458 3.663 -1.011", "H 0.459 1.156 -2.024", "H 1.598 -1.817 -0.340", "H 1.984 -2.160 1.677", "H 0.166 1.346 0.693", "H 3.828 -2.636 0.235", "H 1.916 -0.102 1.884", "H 2.812 -0.570 3.072"], "saddle 3": ["C -1.267 3.577 -1.353", "N -2.015 3.180 -0.153", "Si -1.299 0.868 1.416", "N -2.639 1.501 2.213", "N 0.160 1.977 1.506", "N -1.289 0.247 -0.196", "O -0.841 -0.380 2.380", "O 2.370 0.464 0.907", "P 2.148 -0.862 0.232", "O 1.148 -0.684 -1.014", "O 1.306 -1.742 1.285", "O 3.346 -1.611 -0.265", "O 0.437 -4.038 0.351", "O 3.409 -3.588 -2.099", "O 0.674 -3.220 -2.236", "H -1.221 2.734 -2.060", "H -0.231 3.836 -1.079", "H -1.703 4.443 -1.884", "H -2.088 3.974 0.488", "H -3.226 2.257 1.880", "H -3.003 1.046 3.047", "H 0.097 2.771 0.861", "H 0.269 2.369 2.449", "H -1.769 -0.653 -0.279", "H -1.634 0.861 -0.932", "H -0.085 -0.932 2.071", "H 1.628 -3.452 -2.337", "H 1.049 1.447 1.282", "H 0.257 -0.281 -0.747", "H -2.977 2.947 -0.409", "H 0.985 -2.638 0.941", "H -0.492 -4.182 0.591", "H 3.426 -2.847 -1.437", "H 3.926 -3.267 -2.852", "H 0.431 -3.840 -0.623", "H 0.716 -2.285 -1.945"], "the products' complex": ["C 2.195 -1.092 -2.805", "N 1.618 -0.422 -1.622", "Si -0.518 -1.035 1.424", "N -1.848 -0.812 0.026", "N 0.369 -2.140 0.420", "N 0.834 -1.238 2.837", "O -0.140 0.579 1.418", "O 0.661 2.916 -1.498", "P -0.855 2.309 -1.528", "O -1.624 3.215 -2.457", "O -0.739 0.856 -2.018", "O -1.350 2.341 -0.068", "O -3.737 1.414 0.680", "O 2.174 1.625 0.425", "O -1.635 -1.563 2.549", "H 3.098 -1.644 -2.514", "H 1.453 -1.789 -3.215", "H 2.450 -0.339 -3.561", "H 2.269 0.243 -1.185", "H -2.642 -0.226 0.332", "H -2.244 -1.696 -0.309", "H 1.083 -2.739 0.831", "H 1.334 -1.101 -0.879", "H 0.616 -0.631 3.633", "H 1.773 -0.975 2.522", "H 0.733 0.117 -1.852", "H 1.234 2.491 -0.812", "H -1.449 -0.311 -0.799", "H 0.897 -2.192 3.205", "H 1.420 1.223 0.924", "H -2.883 1.842 0.394", "H -3.821 1.626 1.621", "H -0.656 1.236 0.848", "H -2.561 -1.635 2.279", "H -0.131 -2.666 -0.295", "H 2.622 2.212 1.051"], "saddle 4": ["C -1.449 -1.523 1.159", "N -1.490 -0.929 -0.202", "Si -2.041 0.969 -0.354", "N -2.603 2.851 -0.592", "N -1.334 0.976 -2.016", "N -3.659 0.539 -0.046", "O 5.105 -0.498 0.801", "O 1.170 1.175 -1.936", "P 1.925 0.315 -0.885", "O 1.323 -1.165 -1.170", "O 1.519 0.692 0.538", "O 3.414 0.320 -1.130", "O 1.932 -2.924 0.744", "O -0.972 1.476 0.789", "O 2.802 -0.896 2.339", "H -0.696 -0.998 1.757", "H -1.186 -2.587 1.097", "H -2.429 -1.419 1.642", "H -2.112 -1.499 -0.786", "H -3.329 2.998 -1.303", "H -2.971 3.235 0.285", "H -1.654 1.737 -2.621", "H -0.555 -1.059 -0.621", "H -3.969 -0.403 0.173", "H 1.110 -3.295 1.100", "H -1.506 0.115 -2.544", "H 5.644 0.266 1.055", "H -4.422 1.207 0.013", "H -1.811 3.450 -0.848", "H -0.036 1.085 -1.969", "H 1.568 -1.844 -0.474", "H 2.244 -2.274 1.429", "H -0.028 1.136 0.755", "H 4.507 -0.166 0.076", "H 2.281 -0.264 1.780", "H 3.708 -0.800 1.966"], "intermediate 3": ["C -1.116 1.153 2.368", "N -0.472 0.496 1.198", "Si -1.415 0.525 -0.405", "N -2.977 1.182 -0.491", "N -2.186 -1.218 0.050", "N -0.650 2.290 -0.749", "O -0.515 -0.188 -1.575", "O 1.866 0.637 -2.023", "P 2.710 0.947 -0.784", "O 1.890 1.693 0.272", "O 3.907 1.959 -1.269", "O 3.476 -0.246 -0.241", "O 0.271 -2.846 -1.961", "O 0.114 -2.291 1.529", "O 2.303 -2.584 -0.035", "H -2.068 0.656 2.591", "H -0.449 1.079 3.237", "H -1.304 2.210 2.142", "H -0.241 -0.488 1.448", "H -3.831 0.644 -0.375", "H -3.172 2.152 -0.720", "H -2.633 -1.644 -0.768", "H -1.472 -1.883 0.383", "H -1.076 3.040 -0.195", "H 0.367 2.293 -0.525", "H 0.960 -2.454 1.038", "H 0.414 0.181 -1.795", "H 0.464 0.933 1.014", "H -0.753 2.560 -1.733", "H 3.562 2.789 -1.638", "H -0.100 -1.943 -1.862", "H 1.029 -2.842 -1.338", "H 0.233 -2.678 2.409", "H 2.990 -3.244 0.140", "H -2.902 -1.174 0.784", "H 2.775 -1.698 -0.123"], "saddle 5": ["C -0.461 1.087 -3.394", "N 0.910 1.332 -2.931", "Si 1.593 -0.190 -0.391", "N 3.103 0.392 -0.803", "N 1.785 -0.879 1.276", "N 0.436 1.152 -0.022", "O -3.097 -0.634 -0.945", "O -0.968 0.270 3.561", "P -1.552 -0.517 2.401", "O -0.720 -1.742 2.012", "O -2.971 -1.171 2.874", "O -1.852 0.377 1.187", "O 1.427 1.339 2.952", "O 0.892 -1.295 -1.307", "O -1.179 -2.572 -0.499", "H -0.758 0.061 -3.130", "H -1.153 1.774 -2.882", "H -0.597 1.215 -4.483", "H 1.556 0.704 -3.412", "H 3.941 0.132 -0.287", "H -3.619 -0.505 3.156", "H 2.545 -1.564 1.357", "H 1.927 1.515 3.763", "H -0.506 0.845 0.388", "H 0.831 1.828 0.646", "H 0.883 -1.347 1.587", "H -2.702 -0.225 -0.123", "H 0.282 1.642 -0.917", "H 3.305 0.878 -1.672", "H 1.204 2.278 -3.183", "H 0.052 -1.811 -1.021", "H 0.540 0.989 3.251", "H -4.004 -0.870 -0.701", "H -1.069 -2.364 0.471", "H -1.941 -2.005 -0.766", "H 1.938 -0.123 1.986"], "saddle 6": ["C -1.460 2.519 -0.331", "N -1.041 1.342 0.482", "Si -1.323 -0.337 -0.222", "N -2.965 -0.623 -0.459", "N -0.282 -1.506 0.368", "N -0.630 -0.041 -1.871", "O 0.304 -2.463 -2.991", "O 1.569 1.420 1.163", "P 2.468 0.993 -0.006", "O 3.637 2.139 -0.134", "O 1.760 1.082 -1.350", "O 3.165 -0.335 0.251", "O -1.950 -0.601 2.383", "O 2.335 -2.412 -1.154", "O 0.581 0.031 3.262", "H -1.369 3.423 0.283", "H -0.807 2.613 -1.206", "H -2.502 2.399 -0.654", "H -1.538 1.369 1.379", "H -3.580 -0.873 0.310", "H -3.471 -0.173 -1.220", "H -0.321 -1.886 1.306", "H 0.531 -1.823 -0.161", "H -0.431 -0.941 -2.370", "H -1.210 0.536 -2.491", "H -0.256 -3.229 -2.795", "H 1.042 -2.511 -2.334", "H 0.320 0.439 -1.754", "H 4.205 2.178 0.652", "H -0.010 1.436 0.743", "H -1.111 -0.355 2.849", "H -2.653 -0.101 2.823", "H 2.613 -3.202 -0.668", "H 2.670 -1.628 -0.623", "H 0.700 0.604 4.033", "H 1.011 0.516 2.507"], "intermediate 4": ["C 2.847 -0.137 2.160", "N 1.402 0.213 2.134", "Si 0.192 -0.700 0.889", "N -1.181 0.336 1.617", "N 0.385 -2.212 1.628", "N 1.049 -0.033 -0.465", "O 0.769 2.967 1.225", "O -1.631 2.445 0.007", "P -1.709 1.995 -1.460", "O -0.177 1.983 -2.008", "O -2.475 2.912 -2.372", "O -2.192 0.521 -1.527", "O -1.120 -1.326 -0.237", "O -1.585 -0.903 -3.744", "O -0.542 -2.893 -2.231", "H 3.305 0.081 1.189", "H 3.356 0.456 2.933", "H 2.969 -1.204 2.384", "H 1.307 1.228 1.930", "H -1.013 0.694 2.563", "H -2.044 -0.216 1.674", "H -0.134 -3.033 1.333", "H 1.057 -2.420 2.361", "H 1.008 -0.583 -1.323", "H 2.001 0.304 -0.341", "H -0.074 2.866 0.712", "H 1.429 3.221 0.563", "H -1.410 1.188 1.011", "H 0.355 1.351 -1.453", "H 1.042 0.098 3.088", "H -1.599 -0.545 -0.784", "H -0.841 -2.005 -0.937", "H -2.400 -1.112 -4.224", "H -1.866 -0.327 -2.983", "H -0.887 -2.242 -2.899", "H 0.408 -2.971 -2.412"], "saddle 7": ["C 2.826 -0.142 2.174", "N 1.388 0.228 2.139", "Si 0.150 -0.684 0.914", "N -1.181 0.338 1.568", "N 0.438 -2.223 1.581", "N 0.998 -0.034 -0.475", "O 0.887 3.012 1.207", "O -1.655 2.329 0.113", "P -1.743 1.964 -1.417", "O -0.217 1.958 -1.930", "O -2.482 3.002 -2.200", "O -2.268 0.527 -1.534", "O -1.152 -1.395 -0.240", "O -1.578 -0.903 -3.738", "O -0.471 -2.887 -2.262", "H 3.271 -0.014 1.181", "H 3.359 0.501 2.888", "H 2.935 -1.189 2.482", "H 1.309 1.239 1.916", "H -1.028 0.723 2.502", "H -2.063 -0.179 1.617", "H -0.104 -3.041 1.320", "H 1.085 -2.414 2.339", "H 1.007 -0.651 -1.288", "H 1.948 0.307 -0.338", "H 0.030 2.915 0.739", "H 1.526 3.206 0.505", "H -1.452 1.402 0.799", "H 0.304 1.276 -1.401", "H 1.021 0.138 3.093", "H -1.641 -0.654 -0.757", "H -0.834 -2.045 -0.949", "H -2.381 -1.133 -4.229", "H -1.884 -0.335 -2.983", "H -0.834 -2.231 -2.915", "H 0.485 -2.913 -2.425"], "intermediate 5": ["C 2.774 1.155 1.488", "N 1.923 0.107 0.876", "Si -0.034 0.155 0.776", "N -0.073 1.769 1.906", "N -1.956 0.241 0.558", "N 0.129 1.383 -0.722", "O -0.195 -0.711 2.245", "O -1.277 -2.789 -1.656", "P -0.161 -1.753 -1.730", "O 1.179 -2.338 -2.171", "O 0.057 -1.221 -0.228", "O -0.548 -0.525 -2.575", "O -2.886 0.676 -2.235", "O -2.908 -2.523 0.417", "O 3.050 -0.496 -1.740", "H 2.621 2.110 0.967", "H 3.831 0.873 1.397", "H 2.530 1.272 2.552", "H 2.106 -0.772 1.369", "H 0.243 1.543 2.854", "H 0.502 2.554 1.585", "H -2.456 0.788 1.264", "H -2.300 0.563 -0.364", "H 1.054 1.808 -0.831", "H -0.066 0.832 -1.592", "H -2.316 -0.729 0.644", "H -2.577 -3.103 1.118", "H -0.538 2.161 -0.706", "H -1.015 2.157 2.017", "H 2.282 -0.067 -0.083", "H -2.051 0.159 -2.428", "H -3.610 0.047 -2.367", "H -2.287 -2.667 -0.358", "H -0.306 -1.662 2.109", "H 2.909 0.201 -2.397", "H 2.369 -1.200 -1.959"], "saddle 8": ["C -0.711 0.933 2.331", "N 0.140 0.592 1.161", "Si -0.207 1.351 -0.596", "N 0.068 2.956 -0.106", "N 1.459 0.550 -1.059", "N -2.055 0.909 -0.290", "O -0.526 1.620 -2.226", "O 0.048 -2.217 1.007", "P -0.806 -2.407 -0.250", "O -2.337 -1.957 0.192", "O -0.490 -1.336 -1.296", "O -0.855 -3.820 -0.770", "O 3.127 0.347 1.333", "O -1.802 -0.551 -3.421", "O 2.700 -2.318 1.074", "H -0.903 2.013 2.364", "H -0.195 0.631 3.252", "H -1.663 0.392 2.274", "H 0.176 -0.455 1.105", "H -0.024 3.731 -0.755", "H 0.363 3.249 0.819", "H 1.237 -0.421 -1.329", "H 1.850 1.021 -1.879", "H -2.590 1.056 -1.150", "H -2.479 1.525 0.412", "H 2.186 0.526 -0.322", "H -0.971 0.917 -2.750", "H -2.243 -0.067 0.003", "H -2.660 -2.419 0.982", "H 1.106 0.857 1.397", "H 3.084 -0.644 1.304", "H 4.063 0.576 1.227", "H -1.390 -0.900 -4.224", "H -1.340 -1.010 -2.661", "H 2.936 -2.897 1.813", "H 1.700 -2.333 1.035"], "saddle 9": ["C 2.769 0.679 1.831", "N 1.818 -0.019 0.939", "Si -0.009 0.630 0.579", "N 0.161 2.063 1.990", "N -1.846 1.203 0.204", "N 0.575 1.763 -0.670", "O -0.614 -0.300 1.921", "O -0.667 -2.683 -1.977", "P -0.285 -1.222 -1.959", "O 0.910 -0.839 -2.793", "O -0.185 -0.785 -0.469", "O -1.567 -0.372 -2.509", "O -3.699 -1.012 -0.677", "O -2.267 -3.275 0.100", "O 3.234 -0.240 -1.634", "H 2.941 1.698 1.462", "H 3.729 0.146 1.850", "H 2.370 0.721 2.853", "H 1.689 -0.971 1.292", "H -0.651 2.687 2.008", "H 0.241 1.680 2.936", "H -1.919 1.800 -0.624", "H -2.448 0.385 0.018", "H 1.582 1.852 -0.789", "H -1.400 0.080 -3.350", "H -2.297 1.705 0.974", "H -2.713 -4.118 -0.072", "H 0.190 2.706 -0.645", "H 0.966 2.674 1.835", "H 2.287 -0.139 0.023", "H -3.216 -0.821 -1.502", "H -3.275 -1.839 -0.348", "H -1.651 -3.140 -0.672", "H -0.921 -1.171 1.636", "H 3.782 -1.037 -1.663", "H 2.387 -0.490 -2.096"], "saddle 10": ["C 0.198 1.064 -3.254", "N 0.008 -0.008 -2.240", "Si 1.342 -0.093 -0.834", "N 2.581 1.027 -1.141", "N 0.220 1.165 0.089", "N 1.648 -0.817 0.908", "O -2.667 -0.410 -1.067", "O -0.956 0.269 3.679", "P -1.611 -0.584 2.602", "O -0.743 -1.756 2.147", "O -2.910 -1.327 3.270", "O -2.122 0.260 1.430", "O 1.271 1.495 2.789", "O 2.036 -1.453 -1.562", "O -0.562 -2.156 -0.481", "H 0.148 2.048 -2.773", "H 1.179 0.946 -3.730", "H -0.593 0.991 -4.012", "H -0.959 0.046 -1.875", "H 2.505 2.025 -0.977", "H -3.567 -0.697 3.608", "H 0.691 1.539 0.934", "H 1.364 2.356 3.222", "H 0.805 -1.203 1.394", "H 2.338 -1.572 0.859", "H -0.683 0.786 0.457", "H -2.588 -0.183 -0.097", "H 2.022 -0.102 1.545", "H 3.371 0.791 -1.735", "H 0.040 -0.908 -2.728", "H 1.504 -2.258 -1.484", "H 0.446 1.084 3.174", "H -3.610 -0.394 -1.285", "H -0.712 -2.117 0.501", "H -1.409 -1.828 -0.842", "H -0.024 1.975 -0.490"], "saddle 11": ["C 0.471 1.251 -3.294", "N 0.026 0.161 -2.396", "Si 1.113 -0.296 -0.774", "N 2.459 0.817 -1.038", "N 1.799 -0.857 0.986", "N 0.147 1.139 0.151", "O -2.717 -0.456 -1.077", "O -1.179 0.128 3.680", "P -1.843 -0.607 2.536", "O -0.927 -1.704 1.929", "O -3.058 -1.508 3.144", "O -2.402 0.303 1.452", "O 0.906 1.697 2.946", "O 1.923 -1.570 -1.601", "O -0.300 -1.425 -0.382", "H 0.495 2.198 -2.741", "H 1.478 1.031 -3.667", "H -0.222 1.346 -4.142", "H -0.954 0.332 -2.140", "H 2.289 1.819 -1.076", "H -3.685 -0.985 3.670", "H 2.450 -1.637 0.857", "H 1.711 1.280 3.288", "H -0.820 0.901 0.424", "H 0.600 1.420 1.038", "H 1.092 -1.163 1.666", "H -2.740 -0.197 -0.112", "H 0.092 1.990 -0.417", "H 3.101 0.570 -1.787", "H -0.005 -0.705 -2.943", "H 1.441 -2.408 -1.585", "H 0.163 1.109 3.251", "H -3.452 -1.073 -1.207", "H -0.616 -1.585 0.741", "H -1.173 -1.214 -0.799", "H 2.336 -0.103 1.420"]}, "notes_on_the_results": {"doubts": ["Another path's highest level is nearly as low, and its barrier differs by over 10 kJ/mol. Which of the two is taken is uncertain."]}, "run_times": ["search by a learned potential (OrbMol-v2) plus a model of solvation (36 atoms): 862 s on 32 vCPUs (AMD EPYC).", "convergence of saddles, with the descents to their ends, by B3LYP-D4 in C-PCM water, in PySCF, 22 runs (36 atoms): 150 to 3,797 s each on 16 vCPUs (AMD EPYC, Intel Xeon).", "relaxation of the lowest candidates by B3LYP-D4 in C-PCM water, in PySCF, 10 runs (36 atoms): 62 to 953 s each on 16 vCPUs (AMD EPYC, Intel Xeon).", "vibrations by B3LYP-D4 in C-PCM water, in PySCF, 18 runs (36 atoms): 1,110 to 2,139 s each on 32 vCPUs (AMD EPYC, Intel Xeon).", "def2-TZVPD single points in PySCF, in four functionals in SMD water, and in ωB97M-V also in C-PCM and a vacuum, 21 runs (36 atoms): 1,037 to 1,973 s each on 8 vCPUs (AMD EPYC, Intel Xeon).", "search by a learned potential (OrbMol-v2) plus a model of solvation, 4 runs (12 to 20 atoms): 99 to 636 s each on 16 vCPUs (AMD EPYC, Intel Xeon).", "relaxation of the lowest candidates by B3LYP-D4 in C-PCM water, in PySCF, 4 runs (3 to 16 atoms): 12 to 153 s each on 4 vCPUs (AMD EPYC).", "vibrations by B3LYP-D4 in C-PCM water, in PySCF, 3 runs (16 to 20 atoms): 132 to 352 s each on 16 vCPUs (AMD EPYC, Intel Xeon).", "relaxation of the lowest candidates by B3LYP-D4 in C-PCM water, in PySCF, 2 runs (20 atoms): 146 to 182 s each on 8 vCPUs (AMD EPYC).", "def2-TZVPD single points in PySCF, in four functionals in SMD water, and in ωB97M-V also in C-PCM and a vacuum, 6 runs (3 to 20 atoms): 18 to 464 s each on 4 vCPUs (AMD EPYC, Intel Xeon).", "search by a learned potential (OrbMol-v2) plus a model of solvation, 2 runs (3 to 7 atoms): 10 to 16 s each on 4 vCPUs (AMD EPYC).", "vibrations by B3LYP-D4 in C-PCM water, in PySCF, 3 runs (3 to 12 atoms): 7 to 191 s each on 4 vCPUs (AMD EPYC)."]}